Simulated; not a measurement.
{"formula": "FeGe", "space_group": "P6/mmm", "property": "cell", "units": {"volume": "Å³ per atom", "a": "Å", "c": "Å"}, "notes": ["A calculated cell leaves out zero-point and thermal expansion, unless its method names them.", "The starting structure is a calculated one from the Materials Project, with 6 atoms in the primitive cell.", "Each ground state has the lowest of a few collinear magnetic orders, which needn't be the real crystal's.", "A method without structure_from relaxed the crystal itself. Its time sums all of its runs on this crystal, with any search of magnetic orders. A method with structure_from starts from that ground state, whose runs its time leaves out, and so does one with relaxed_again_from, which then relaxes the crystal by its own method. Runs on elements and free atoms, which many crystals share, are mostly left out too. Machines differ, so like runs' times can differ severalfold. K-points are counted before symmetry."], "calculated": {"learned potentials": [{"method": "MACE-MPA-0 (a learned potential that was trained on PBE), at its own relaxed structure and not DFT's", "program": "UPET 0.3.1; MACE 0.3.16; ASE 3.30", "calculation": "a look by learned potentials", "values": {"volume": 14.19}, "vCPU_hours": 0.52, "longest_run": "The learned potentials MACE-MPA-0, PET-MAD, PET-OMat and PET-OMATPES, relaxation in each (16 atoms): 49 s on 4 vCPUs (AMD EPYC)", "time_is_shared_with": ["PET-OMATPES", "PET-OMat"]}, {"method": "PET-OMat (a learned potential that was trained on PBE), at its own relaxed structure and not DFT's", "program": "UPET 0.3.1; MACE 0.3.16; ASE 3.30", "calculation": "a look by learned potentials", "values": {"volume": 14.41}, "vCPU_hours": 0.52, "longest_run": "The learned potentials MACE-MPA-0, PET-MAD, PET-OMat and PET-OMATPES, relaxation in each (16 atoms): 49 s on 4 vCPUs (AMD EPYC)", "time_is_shared_with": ["PET-OMATPES", "MACE-MPA-0"]}, {"method": "PET-OMATPES (a learned potential that was trained on r²SCAN), at its own relaxed structure and not DFT's", "program": "UPET 0.3.1; MACE 0.3.16; ASE 3.30", "calculation": "a look by learned potentials", "values": {"volume": 14.78}, "vCPU_hours": 0.52, "longest_run": "The learned potentials MACE-MPA-0, PET-MAD, PET-OMat and PET-OMATPES, relaxation in each (16 atoms): 49 s on 4 vCPUs (AMD EPYC)", "time_is_shared_with": ["PET-OMat", "MACE-MPA-0"]}], "the local density approximation": [{"method": "LDA", "program": "our DFT code", "values": {"volume": 13.37, "a": 4.864, "c": 3.914}, "magnetic_order": "antiferromagnetic", "vCPU_hours": 0.92, "longest_run": "Our DFT code, LDA single point (12 atoms, 245 k-points, spin-polarised, light settings): 2.4 min on 4 vCPUs (AMD EPYC)"}], "GGAs": [{"method": "AM05", "program": "VASP 6.6.1", "values": {"volume": 13.74, "a": 4.893, "c": 3.977}, "magnetic_order": "antiferromagnetic"}, {"method": "BLYP", "program": "our DFT code", "values": {"volume": 15.23, "a": 5.045, "c": 4.145}, "magnetic_order": "antiferromagnetic", "vCPU_hours": 0.76, "longest_run": "Our DFT code, BLYP single point (12 atoms, 216 k-points, spin-polarised, light settings): 32 s on 4 vCPUs (AMD EPYC)"}, {"method": "PBE", "program": "VASP 6.6.1", "values": {"volume": 14.44, "a": 4.958, "c": 4.07}, "magnetic_order": "antiferromagnetic"}, {"method": "PBE", "program": "our DFT code", "values": {"volume": 14.41, "a": 4.96, "c": 4.057}, "magnetic_order": "antiferromagnetic", "vCPU_hours": 0.95, "longest_run": "Our DFT code, PBE relaxation (12 atoms, 320 k-points, spin-polarised, 4 steps): 75 s on 16 vCPUs (Intel Xeon)"}, {"method": "PBEsol", "program": "our DFT code", "values": {"volume": 13.79, "a": 4.9, "c": 3.98}, "magnetic_order": "antiferromagnetic", "vCPU_hours": 1.2, "longest_run": "Our DFT code, PBEsol single point (12 atoms, 245 k-points, spin-polarised, light settings): 2.5 min on 4 vCPUs (AMD EPYC)"}, {"method": "PBEsol", "program": "VASP 6.6.1", "values": {"volume": 13.82, "a": 4.899, "c": 3.988}, "magnetic_order": "antiferromagnetic"}, {"method": "revPBE", "program": "our DFT code", "values": {"volume": 14.69, "a": 4.985, "c": 4.095}, "magnetic_order": "antiferromagnetic", "vCPU_hours": 1.2, "longest_run": "Our DFT code, revPBE relaxation (12 atoms, 320 k-points, spin-polarised, 7 steps): 2.3 min on 16 vCPUs (AMD EPYC)"}, {"method": "RPBE", "program": "our DFT code", "values": {"volume": 14.81, "a": 4.996, "c": 4.111}, "magnetic_order": "antiferromagnetic", "vCPU_hours": 0.93, "longest_run": "Our DFT code, RPBE single point (12 atoms, 216 k-points, spin-polarised, light settings): 32 s on 4 vCPUs (AMD EPYC)"}], "GGAs with dispersion forces": [{"method": "BEEF-vdW", "program": "VASP 6.6.1", "values": {"volume": 14.76, "a": 4.992, "c": 4.104}, "magnetic_order": "antiferromagnetic"}, {"method": "optB86b-vdW", "program": "VASP 6.6.1", "values": {"volume": 14.1, "a": 4.929, "c": 4.02}, "magnetic_order": "antiferromagnetic"}, {"method": "optB88-vdW", "program": "VASP 6.6.1", "values": {"volume": 14.38, "a": 4.961, "c": 4.047}, "magnetic_order": "antiferromagnetic"}, {"method": "PBE+D3", "program": "our DFT code", "values": {"volume": 13.98, "a": 4.919, "c": 4.003}, "magnetic_order": "antiferromagnetic", "vCPU_hours": 0.87, "longest_run": "Our DFT code, PBE+D3 single point (12 atoms, 245 k-points, spin-polarised, light settings): 1.9 min on 4 vCPUs (AMD EPYC)"}, {"method": "rev-vdW-DF2", "program": "VASP 6.6.1", "values": {"volume": 14.15, "a": 4.936, "c": 4.023}, "magnetic_order": "antiferromagnetic"}, {"method": "revPBE+D3", "program": "our DFT code", "values": {"volume": 13.85, "a": 4.905, "c": 3.99}, "magnetic_order": "antiferromagnetic", "vCPU_hours": 0.93, "longest_run": "Our DFT code, revPBE+D3 single point (12 atoms, 245 k-points, spin-polarised, light settings): 43 s on 16 vCPUs (AMD EPYC)"}, {"method": "rVV10", "program": "VASP 6.6.1", "values": {"volume": 14.72, "a": 4.991, "c": 4.095}, "magnetic_order": "antiferromagnetic"}, {"method": "vdW-DF-cx", "program": "VASP 6.6.1", "values": {"volume": 13.9, "a": 4.909, "c": 3.996}, "magnetic_order": "antiferromagnetic"}, {"method": "vdW-DF2", "program": "VASP 6.6.1", "values": {"volume": 15.78, "a": 5.097, "c": 4.208}, "magnetic_order": "antiferromagnetic"}, {"method": "vdW-DF3-opt2", "program": "VASP 6.6.1", "values": {"volume": 14.1, "a": 4.932, "c": 4.016}, "magnetic_order": "antiferromagnetic"}], "meta-GGAs": [{"method": "LAK", "program": "VASP 6.6.1", "values": {"volume": 15.92, "a": 5.089, "c": 4.258}, "magnetic_order": "ferromagnetic"}, {"method": "MS2", "program": "VASP 6.6.1", "notes": ["In our tests on magnetic metals, MS2's runs in VASP on one structure settled in states up to 0.17 eV per atom apart."], "values": {"volume": 13.86, "a": 4.879, "c": 4.035}, "magnetic_order": "antiferromagnetic"}, {"method": "revTPSS", "program": "VASP 6.6.1", "values": {"volume": 13.84, "a": 4.884, "c": 4.02}, "magnetic_order": "antiferromagnetic"}, {"method": "r²SCAN", "program": "our DFT code", "values": {"volume": 14.67, "a": 4.986, "c": 4.087}, "magnetic_order": "antiferromagnetic, undecided", "vCPU_hours": 0.8, "longest_run": "Our DFT code, r²SCAN relaxation (12 atoms, 256 k-points, spin-polarised, 7 steps): 1.7 min on 4 vCPUs (Intel Xeon 6975P-C)"}, {"method": "r²SCAN", "program": "VASP 6.6.1", "values": {"volume": 14.65, "a": 4.986, "c": 4.084}, "magnetic_order": "antiferromagnetic, undecided"}, {"method": "r²SCAN", "program": "ABINIT 10.8.3", "values": {"volume": 14.71, "a": 4.993, "c": 4.088}, "magnetic_order": "antiferromagnetic, undecided"}, {"method": "r²SCAN+D3", "program": "our DFT code", "values": {"volume": 14.42, "a": 4.956, "c": 4.067}, "magnetic_order": "antiferromagnetic, undecided", "vCPU_hours": 1.6, "longest_run": "Our DFT code, r²SCAN+D3 relaxation (12 atoms, 256 k-points, spin-polarised, 7 steps): 87 s on 16 vCPUs (Intel Xeon)"}, {"method": "r²SCAN+D4", "program": "our DFT code", "values": {"volume": 14.51, "a": 4.968, "c": 4.073}, "magnetic_order": "antiferromagnetic, undecided", "vCPU_hours": 0.92, "longest_run": "Our DFT code, r²SCAN+D4 relaxation (12 atoms, 256 k-points, spin-polarised, 7 steps): 38 s on 16 vCPUs (Intel Xeon)"}, {"method": "r²SCAN+rVV10", "program": "our DFT code", "values": {"volume": 14.5, "a": 4.967, "c": 4.071}, "magnetic_order": "antiferromagnetic, undecided", "vCPU_hours": 1.4, "longest_run": "Our DFT code, r²SCAN+rVV10 relaxation (12 atoms, 256 k-points, spin-polarised, 7 steps): 61 s on 16 vCPUs (AMD EPYC)"}], "hybrid functionals": [{"method": "B3LYP", "program": "our DFT code", "values": {"volume": 16.29, "a": 5.137, "c": 4.277}, "magnetic_order": "ferromagnetic", "vCPU_hours": 15, "longest_run": "Our DFT code, B3LYP relaxation (12 atoms, 75 k-points, spin-polarised, 5 steps): 14 min on 16 vCPUs (Intel Xeon)"}, {"method": "HSE06", "program": "our DFT code", "values": {"volume": 15.74, "a": 5.082, "c": 4.221}, "magnetic_order": "ferromagnetic", "vCPU_hours": 9.8, "longest_run": "Our DFT code, HSE06 relaxation (12 atoms, 75 k-points, spin-polarised, 6 steps): 14 min on 16 vCPUs (Intel Xeon)"}, {"method": "HSE06+D3", "program": "our DFT code", "values": {"volume": 14.92, "a": 4.996, "c": 4.143}, "magnetic_order": "ferromagnetic, undecided", "vCPU_hours": 11, "longest_run": "Our DFT code, HSE06+D3 relaxation (12 atoms, 75 k-points, spin-polarised, 7 steps): 17 min on 16 vCPUs (Intel Xeon)"}, {"method": "HSEsol", "program": "our DFT code", "values": {"volume": 14.99, "a": 5, "c": 4.153}, "magnetic_order": "ferromagnetic, undecided", "vCPU_hours": 7.2, "longest_run": "Our DFT code, HSEsol relaxation (6 atoms, 150 k-points, spin-polarised, 4 steps): 6.1 min on 16 vCPUs (AMD EPYC)"}, {"method": "PBE0", "program": "our DFT code", "values": {"volume": 15.6, "a": 5.066, "c": 4.213}, "magnetic_order": "ferromagnetic", "vCPU_hours": 15, "longest_run": "Our DFT code, PBE0 relaxation (6 atoms, 150 k-points, spin-polarised, 7 steps): 18 min on 16 vCPUs (Intel Xeon)"}, {"method": "r²SCAN0", "program": "our DFT code", "values": {"volume": 15.68, "a": 5.082, "c": 4.208}, "magnetic_order": "ferromagnetic", "vCPU_hours": 13, "longest_run": "Our DFT code, r²SCAN0 relaxation (12 atoms, 75 k-points, spin-polarised, 5 steps): 11 min on 16 vCPUs (AMD EPYC)"}, {"method": "r²SCANh", "program": "our DFT code", "values": {"volume": 15.28, "a": 5.032, "c": 4.18}, "magnetic_order": "ferromagnetic, undecided", "vCPU_hours": 7.2, "longest_run": "Our DFT code, r²SCANh relaxation (6 atoms, 150 k-points, spin-polarised, 8 steps): 6.9 min on 16 vCPUs (AMD EPYC)"}]}, "without_a_value": [{"methods": ["PBE+U in our DFT code"], "why": "Our set-up doesn't run it: PBE+U's Hubbard U and elements' energies were fitted to oxides, and don't hold in an alloy."}, {"methods": ["SCAN in VASP"], "why": "Our set-up doesn't run it."}, {"methods": ["r²SCAN-L in VASP"], "why": "It gave no result. The electrons did not reach self-consistency."}, {"methods": ["OFR2 in VASP"], "why": "It gave no result. The electrons settled in another state when the bands were calculated."}]}